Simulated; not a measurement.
{"material": "amorphous SiO₂/largely crystalline HfO₂ with an oxide layer of Tm, at 3.6×10¹⁴ cations/cm²", "family": "thinner and thicker dipole layers between amorphous silica and largely crystalline hafnia", "design": {"dopant": "Tm", "codopant": null, "share": 50, "cations": 4}, "added_cations_1e14_per_cm2": {"Tm": 3.63}, "method": "Learned potentials made this structure. NEP89 quenched the two films, and PET-MAD relaxed them, and then, with every mass set to 25 u, melted the middle of the stack at 5000 K, held it at 3200 K for 4.5 ps, cooled it to 1400 K in 9 ps and then to 100 K, and relaxed it. r²SCAN in our DFT code at 500 eV (PAW, Γ point, dipole correction) then relaxed it for up to 12 steps, towards 0.12 eV/Å. Atoms tagged 0 stayed where the potentials put them, and those tagged 2 moved as one body. The undoped stacks' and crystalline oxides' values were calculated beforehand in our DFT code, with the same PAW files. A threshold shift is the vacuum step of a blank, which is the same stack with a layer of HfO₂, less this stack's. The learned potential is poor for open 4f shells, so it melted Lu in place of Tm, and only the DFT relaxation tells the two apart. There Tm is trivalent, with its 4f electrons held in the core, so their levels are left out of the gap. The blank's layer has as many cations as this one. What HSE06 adds to the blank is taken from a blank with eight. No cell was tested for whether bonds still join the silica to the hafnia.", "check_against_measurements": "At this dose the method failed its check. With La, Al and Y, mean shifts from the blank were 0.165 V off, where predicting no shift gives 0.166, though the three came out in the measured order. From the stack with no layer, which wasn't the check's zero, they were 0.05 V off. The measured values were interpolated or scaled from other doses, and the other elements and quantities are unchecked at this one. No measured shift was compared for Tm.", "limits": "There is no silicon channel, gate metal or fixed charge, and the layer was put at the interface by hand. The potentials have no explicit long-range electrostatics. PET-MAD's energies favour large dipoles more than r²SCAN's do, so it probably exaggerates differences between layers. The slab's free faces can set its gap. The melt's height is fixed by an assumed volume for each oxide, which the added thickness mostly repeats.", "note": "This is one small glass. Its step scatters from glass to glass by 0.6 to 1.2 V, depending on the layer, so only the mean of many is a prediction. A state's shares are as our DFT code divides it among the atoms, and another division would give other shares.", "caution": "Some of these results are doubtful; see the notes after them.", "zero_of_the_shifts": "The blank only adds HfO₂ to HfO₂, which should shift nothing, yet its vacuum step lies 0.21 ± 0.05 V from that of the stack with no layer, for an unknown cause. So the zero of these shifts is unsure by about that much, and those from the blank were mostly more negative than the measured ones. This layer's mean shift is negative from the blank and positive from the stack with no layer, so the calculation doesn't show which way it moves a threshold.", "threshold_shift_of_all_cells_V": {"mean": -0.012, "standard_error": 0.068, "cells": 128, "mean_from_the_stack_with_no_layer": 0.201}, "r2SCAN": {"vacuum_step_hafnia_less_silica_eV": -1.045, "slab_gap_eV": 4.388, "highest_filled_state_shares": {"Si": 0.0, "O": 0.95, "Hf": 0.05, "Tm": 0.0}, "lowest_empty_state_shares": {"Si": 0.01, "O": 0.41, "Hf": 0.58, "Tm": 0.01}, "threshold_shift_V": 0.034, "largest_force_left_eV_per_angstrom": 0.045, "dopants": {"Tm": {"effective_coordination_number": 4.73, "oxygen_bond_angstrom": 2.193, "share_of_its_oxygens_on_Si": 0.47, "share_of_its_oxygens_on_Hf": 0.53}}, "Si_O_Si_bridges": 43, "oxygens_on_one_Si": 10, "O_O_bonds": 0}, "structure_from_the_learned_potentials": {"cell_angstrom": [10.5, 10.5, 28.0], "elements": "Si O Si Si Si O O O O Si O O Si O O O O O Si O O Si O O Si Si O Si O Si O O O O Si O O Si O Si O O O Si Si O Si Si Si O Si O O O Si O O O O O O O O Si O O O O O Si O O Hf O Hf O O O O O O Hf O O O Hf Hf O Hf O O Hf Hf Hf O O Hf O Hf O O Hf Hf Hf O Hf O O O Hf O O Hf Hf Hf O O O O O O Hf O O Hf O O O O O O O O O O Hf O O Hf Hf O O O O O Tm O O Tm Tm O O O Tm", "tags": "0000100111000100000111001101100111011011100001101100001110011011110010002212121222122121222221112111211221222211221221211221112222211111121111111111111111", "positions_angstrom": [[8.664, 9.329, 6.386], [10.185, 8.838, 6.325], [7.684, 6.596, 6.239], [7.259, 2.282, 8.665], [8.622, 9.511, 13.286], [2.057, 10.131, 6.307], [5.978, 1.662, 7.871], [9.194, 8.119, 12.689], [1.883, 9.308, 10.849], [2.809, 2.408, 9.185], [9.453, 3.037, 5.392], [3.985, 9.291, 7.782], [4.941, 5.082, 6.412], [10.102, 10.28, 9.998], [10.035, 4.465, 7.641], [1.264, 8.725, 8.37], [8.048, 9.364, 7.906], [1.68, 3.224, 8.438], [7.469, 8.053, 8.705], [3.448, 0.542, 12.278], [3.918, 7.311, 10.05], [2.695, 1.991, 12.154], [6.226, 5.941, 5.896], [8.746, 0.332, 5.775], [5.293, 4.344, 9.314], [4.447, 6.405, 11.358], [8.416, 2.32, 7.549], [9.098, 0.843, 10.811], [4.2, 3.17, 9.421], [5.539, 1.998, 6.325], [4.389, 0.881, 6.055], [8.036, 6.017, 11.858], [10.351, 7.594, 10.56], [7.891, 1.372, 9.859], [3.386, 0.126, 7.096], [2.212, 2.091, 10.641], [0.622, 4.983, 10.058], [2.026, 5.938, 6.259], [8.444, 0.02, 12.028], [3.376, 9.576, 11.49], [6.787, 3.719, 9.211], [6.88, 1.986, 5.402], [7.811, 8.13, 5.637], [4.512, 8.522, 9.083], [0.859, 4.606, 8.555], [9.836, 2.125, 11.491], [0.064, 2.728, 12.837], [1.22, 8.806, 6.749], [8.8, 7.375, 11.327], [5.278, 5.213, 10.65], [9.922, 4.499, 6.012], [8.8, 5.603, 5.617], [1.813, 5.718, 7.86], [5.887, 7.891, 8.564], [6.849, 5.851, 13.11], [0.518, 4.241, 12.748], [3.522, 8.674, 12.79], [4.932, 5.23, 8.015], [3.539, 5.602, 5.794], [3.511, 3.2, 12.763], [9.789, 2.556, 14.229], [0.9, 5.006, 5.496], [4.482, 9.666, 10.29], [0.622, 9.004, 9.882], [7.844, 8.1, 10.26], [7.522, 6.301, 14.482], [4.967, 3.49, 6.101], [1.839, 7.519, 6.006], [5.999, 4.5, 13.522], [8.409, 1.913, 5.978], [7.998, 6.759, 7.853], [3.024, 1.074, 8.34], [6.224, 5.308, 21.082], [7.336, 3.558, 20.792], [4.856, 0.159, 18.484], [10.057, 0.056, 20.594], [0.984, 1.918, 18.941], [7.666, 1.809, 22.606], [3.284, 5.259, 15.248], [4.858, 1.806, 22.558], [10.056, 3.551, 20.59], [3.56, 0.056, 22.181], [5.365, 1.664, 14.085], [2.088, 0.055, 20.789], [7.338, 0.06, 20.792], [1.719, 8.766, 17.026], [0.972, 1.805, 21.071], [8.4, 3.977, 17.573], [0.974, 8.806, 21.074], [2.416, 8.807, 22.604], [2.415, 1.808, 22.597], [8.812, 3.556, 22.179], [0.974, 5.304, 21.072], [10.196, 3.383, 18.405], [5.855, 3.542, 16.616], [7.184, 9.328, 13.942], [6.225, 8.81, 21.08], [2.22, 8.423, 15.114], [10.023, 7.017, 18.468], [0.639, 6.883, 16.753], [4.808, 0.058, 20.598], [4.833, 6.994, 18.342], [2.097, 5.423, 16.83], [8.811, 0.058, 22.181], [7.668, 5.307, 22.608], [2.192, 1.69, 17.253], [10.11, 1.807, 22.55], [4.858, 5.307, 22.556], [2.086, 7.056, 20.79], [6.222, 1.809, 21.081], [6.098, 0.434, 16.979], [3.769, 2.001, 18.431], [3.56, 7.055, 22.182], [3.558, 3.556, 22.181], [7.38, 2.186, 17.207], [10.055, 7.055, 20.59], [4.858, 8.805, 22.554], [3.093, 10.19, 17.657], [2.415, 5.306, 22.603], [1.121, 0.271, 16.147], [6.259, 1.939, 18.955], [8.814, 7.056, 22.182], [7.668, 8.812, 22.607], [9.349, 1.644, 17.432], [4.921, 3.67, 18.483], [6.022, 5.368, 18.914], [4.807, 7.056, 20.597], [10.11, 5.304, 22.547], [4.807, 3.556, 20.598], [2.087, 3.558, 20.785], [10.11, 8.801, 22.55], [5.569, 6.856, 12.548], [0.596, 8.698, 18.761], [5.604, 8.794, 18.884], [3.0, 7.35, 17.632], [9.788, 1.101, 15.484], [0.523, 5.256, 18.873], [7.336, 7.059, 20.797], [6.13, 0.135, 14.96], [4.532, 3.408, 14.448], [4.558, 9.465, 15.132], [8.304, 7.009, 17.681], [7.79, 1.334, 15.422], [3.479, 4.959, 18.195], [1.132, 3.556, 16.9], [2.811, 10.383, 14.43], [3.127, 6.027, 12.169], [5.425, 6.826, 16.471], [1.121, 5.876, 11.761], [7.254, 5.696, 16.477], [1.366, 1.682, 13.063], [3.196, 2.047, 15.544], [9.721, 9.998, 14.349], [4.086, 7.385, 14.549]]}, "structure_after_r2SCAN": {"cell_angstrom": [10.5, 10.5, 28.0], "elements": "Si O Si Si Si O O O O Si O O Si O O O O O Si O O Si O O Si Si O Si O Si O O O O Si O O Si O Si O O O Si Si O Si Si Si O Si O O O Si O O O O O O O O Si O O O O O Si O O Hf O Hf O O O O O O Hf O O O Hf Hf O Hf O O Hf Hf Hf O O Hf O Hf O O Hf Hf Hf O Hf O O O Hf O O Hf Hf Hf O O O O O O Hf O O Hf O O O O O O O O O O Hf O O Hf Hf O O O O O Tm O O Tm Tm O O O Tm", "tags": "0000100111000100000111001101100111011011100001101100001110011011110010002212121222122121222221112111211221222211221221211221112222211111121111111111111111", "positions_angstrom": [[8.664, 9.329, 6.386], [10.185, 8.838, 6.325], [7.684, 6.596, 6.239], [7.259, 2.282, 8.665], [8.642, 9.509, 13.258], [2.057, 10.131, 6.307], [5.978, 1.662, 7.871], [9.234, 8.133, 12.643], [1.891, 9.364, 10.819], [2.814, 2.413, 9.17], [9.453, 3.037, 5.392], [3.985, 9.291, 7.782], [4.941, 5.082, 6.412], [10.114, 10.314, 9.937], [10.035, 4.465, 7.641], [1.264, 8.725, 8.37], [8.048, 9.364, 7.906], [1.68, 3.224, 8.438], [7.469, 8.053, 8.705], [3.486, 0.603, 12.205], [3.892, 7.326, 10.034], [2.724, 2.047, 12.093], [6.226, 5.941, 5.896], [8.746, 0.332, 5.775], [5.292, 4.347, 9.312], [4.466, 6.447, 11.342], [8.416, 2.32, 7.549], [9.131, 0.867, 10.772], [4.202, 3.17, 9.419], [5.539, 1.998, 6.325], [4.389, 0.881, 6.055], [8.078, 6.034, 11.767], [10.358, 7.636, 10.501], [7.886, 1.374, 9.857], [3.386, 0.126, 7.096], [2.184, 2.097, 10.604], [0.631, 5.026, 10.05], [2.026, 5.938, 6.259], [8.543, 0.058, 12.024], [3.395, 9.634, 11.432], [6.785, 3.721, 9.204], [6.88, 1.986, 5.402], [7.811, 8.13, 5.637], [4.512, 8.522, 9.083], [0.859, 4.606, 8.555], [9.893, 2.162, 11.392], [0.108, 2.749, 12.744], [1.22, 8.806, 6.749], [8.827, 7.406, 11.276], [5.262, 5.234, 10.633], [9.922, 4.499, 6.012], [8.8, 5.603, 5.617], [1.813, 5.718, 7.86], [5.887, 7.891, 8.564], [6.885, 5.914, 13.016], [0.598, 4.248, 12.675], [3.575, 8.715, 12.698], [4.932, 5.23, 8.015], [3.539, 5.602, 5.794], [3.522, 3.275, 12.67], [9.793, 2.585, 14.108], [0.9, 5.006, 5.496], [4.509, 9.694, 10.247], [0.629, 9.039, 9.861], [7.848, 8.156, 10.251], [7.585, 6.382, 14.362], [4.967, 3.49, 6.101], [1.839, 7.519, 6.006], [6.021, 4.586, 13.429], [8.409, 1.913, 5.978], [7.998, 6.759, 7.853], [3.024, 1.074, 8.34], [6.207, 5.482, 20.888], [7.318, 3.732, 20.597], [4.845, 0.306, 18.299], [10.04, 0.23, 20.4], [0.951, 2.08, 18.764], [7.649, 1.983, 22.411], [3.272, 5.384, 15.166], [4.84, 1.98, 22.363], [10.039, 3.725, 20.395], [3.542, 0.229, 21.986], [5.349, 1.757, 13.97], [2.07, 0.229, 20.594], [7.32, 0.234, 20.598], [1.697, 8.914, 16.86], [0.955, 1.979, 20.876], [8.397, 4.121, 17.379], [0.957, 8.979, 20.879], [2.398, 8.98, 22.409], [2.397, 1.982, 22.402], [8.794, 3.73, 21.984], [0.956, 5.478, 20.878], [10.183, 3.553, 18.225], [5.828, 3.682, 16.428], [7.164, 9.351, 13.821], [6.207, 8.984, 20.886], [2.218, 8.575, 14.965], [10.004, 7.192, 18.285], [0.619, 7.044, 16.579], [4.791, 0.232, 20.403], [4.814, 7.144, 18.17], [2.074, 5.582, 16.72], [8.794, 0.232, 21.986], [7.651, 5.481, 22.413], [2.18, 1.838, 17.121], [10.092, 1.98, 22.356], [4.841, 5.481, 22.362], [2.069, 7.229, 20.595], [6.204, 1.983, 20.887], [6.1, 0.576, 16.813], [3.756, 2.158, 18.282], [3.543, 7.229, 21.987], [3.54, 3.729, 21.986], [7.363, 2.318, 17.023], [10.037, 7.228, 20.396], [4.84, 8.979, 22.359], [3.087, 10.338, 17.487], [2.398, 5.479, 22.408], [1.134, 0.412, 16.004], [6.256, 2.108, 18.765], [8.796, 7.23, 21.987], [7.65, 8.986, 22.413], [9.322, 1.786, 17.289], [4.906, 3.826, 18.307], [6.032, 5.52, 18.707], [4.789, 7.23, 20.403], [10.092, 5.478, 22.352], [4.789, 3.73, 20.404], [2.07, 3.731, 20.591], [10.092, 8.975, 22.355], [5.627, 6.94, 12.457], [0.563, 8.874, 18.575], [5.582, 8.951, 18.697], [2.991, 7.508, 17.45], [9.77, 1.155, 15.385], [0.525, 5.427, 18.68], [7.319, 7.233, 20.603], [6.152, 0.228, 14.807], [4.544, 3.51, 14.363], [4.578, 9.586, 15.038], [8.282, 7.196, 17.524], [7.789, 1.434, 15.264], [3.48, 5.14, 18.074], [1.136, 3.707, 16.751], [2.838, 10.547, 14.361], [3.173, 6.079, 12.199], [5.43, 6.962, 16.316], [1.152, 5.947, 11.757], [7.249, 5.813, 16.365], [1.407, 1.708, 13.017], [3.201, 2.187, 15.427], [9.687, 9.974, 14.383], [4.096, 7.506, 14.471]]}, "notes_on_the_results": {"known_limit": "Where our DFT code holds a lanthanide's 4f shell in the core, it uses pslibrary's PAW files with an added f projector. That projector was set by agreement with VASP, so a repeat in VASP isn't wholly independent. "}, "run_times": ["melt and quench of 2 cells with the learned potential PET-MAD, 64 runs (154 atoms): 1,906 to 5,126 s each on 4 vCPUs (AMD EPYC, Intel Xeon).", "r²SCAN relaxation in our DFT code, 128 runs (154 atoms): 114 to 823 s each on 16 vCPUs (AMD EPYC, Intel Xeon).", "HSE06 single point in our DFT code, 4 runs (154 atoms): 477 to 564 s each on 16 vCPUs (AMD EPYC)."]}